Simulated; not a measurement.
{"material": "amorphous Sb₃₅Se₃₈Te₂₇", "nominal_atomic_percent": {"Sb": 35.0, "Se": 38.0, "Te": 27.0}, "how_its_cells_were_made": "A learned potential (a NEP) cooled 6 melts of about 101 atoms (starting temperature 1200 K) at 0.7 to 2.1 K/ps, under 0.3 GPa, and another, PET-MAD, annealed them. VASP, in r²SCAN+rVV10 without spin, then relaxed each glass's atoms and volume at 0 K. The melts were cooled under a load, which was chosen to bring six trial glasses near their measured densities. So fast a quench leaves more disorder than a real glass has, and the composition may really crystallise or unmix.", "remarks": ["Some of these results are doubtful; see the notes after them."], "cell": "Number 2 of 5. One cell's values scatter about the glass's.", "atoms_in_the_cell": {"Sb": 36, "Se": 39, "Te": 28}, "structure": {"method": "A learned potential's quench, last relaxed in r²SCAN+rVV10 by our DFT code.", "cubic_cell_side_angstrom": 14.981, "positions_angstrom": {"Sb": [[9.26, 11.31, 3.46], [7.35, 9.65, 12.67], [10.47, 6.39, 3.22], [11.73, 0.89, 11.99], [14.35, 4.21, 8.26], [10.42, 0.14, 4.03], [11.76, 9.7, 12.17], [2.35, 5.67, 12.06], [8.93, 3.93, 8.02], [9.17, 13.79, 9.21], [2.87, 2.26, 1.41], [3.44, 1.92, 10.06], [2.49, 13.37, 8.48], [10.56, 10.78, 7.29], [14.11, 11.68, 14.3], [4.1, 9.98, 1.23], [1.91, 9.43, 12.7], [2.21, 8.26, 9.05], [0.23, 12.63, 5.51], [0.84, 7.12, 1.31], [6.46, 5.74, 11.42], [2.79, 9.56, 5.38], [13.17, 3.23, 4.42], [5.6, 6.28, 7.54], [13.45, 5.32, 12.39], [12.62, 7.18, 5.83], [13.12, 9.26, 2.25], [1.41, 5.82, 4.99], [11.26, 3.04, 0.98], [6.69, 10.89, 6.07], [8.74, 6.2, 14.56], [12.31, 0.7, 8.17], [7.32, 4.49, 4.37], [2.01, 13.23, 0.75], [13.84, 14.95, 1.74], [5.08, 13.83, 11.65]], "Se": [[2.4, 14.63, 10.9], [13.02, 9.64, 4.94], [4.03, 12.36, 2.28], [3.8, 8.56, 11.11], [12.92, 0.58, 4.7], [8.83, 9.42, 5.64], [2.63, 5.71, 2.48], [8.86, 4.98, 12.14], [4.95, 5.05, 5.37], [12.01, 12.18, 12.91], [4.16, 9.2, 7.57], [12.17, 3.78, 6.94], [10.31, 1.47, 9.84], [8.57, 5.83, 6.25], [9.67, 9.06, 13.67], [0.34, 6.99, 11.12], [14.74, 6.76, 7.28], [14.14, 6.17, 3.7], [12.33, 4.81, 10.1], [2.61, 7.38, 14.25], [11.65, 3.22, 13.13], [7.94, 6.68, 2.77], [10.57, 8.94, 2.15], [1.26, 14.65, 2.83], [13.36, 8.84, 13.95], [7.39, 12.86, 4.57], [0.29, 14.55, 7.18], [6.48, 4.14, 9.03], [9.08, 0.69, 13.01], [1.47, 9.57, 2.06], [10.47, 0.14, 1.36], [11.25, 12.64, 4.51], [3.64, 11.11, 13.76], [13.06, 11.81, 1.73], [2.85, 12.2, 5.58], [8.58, 11.13, 8.92], [10.44, 3.42, 3.65], [14.49, 14.43, 14.23], [5.8, 1.23, 10.84]], "Te": [[7.97, 3.61, 0.72], [3.04, 5.54, 8.57], [7.5, 8.07, 10.07], [14.15, 1.55, 10.09], [14.78, 10.46, 7.4], [11.69, 5.86, 0.68], [5.31, 9.2, 4.11], [8.11, 1.86, 6.25], [9.38, 12.76, 0.79], [8.32, 13.5, 11.97], [6.56, 13.27, 0.85], [4.8, 1.72, 3.51], [3.61, 0.28, 14.57], [7.04, 0.89, 2.25], [6.1, 7.46, 13.99], [11.87, 13.01, 9.32], [11.83, 8.54, 8.51], [4.25, 4.14, 14.73], [3.9, 1.14, 7.3], [0.62, 3.57, 12.83], [6.37, 2.75, 13.58], [10.19, 6.74, 10.08], [5.32, 12.39, 9.29], [0.99, 3.07, 5.67], [6.37, 14.93, 7.62], [14.12, 2.78, 1.42], [7.2, 10.48, 0.75], [0.7, 11.5, 9.84]]}}, "density": {"method": "The volume that VASP's r²SCAN+rVV10 gave after the learned potential's quench.", "known_error": "It was about 4% under the measured density in 32 chalcogenide glasses and films.", "g_per_cm3": 5.45}, "thermal_conductivity": {"method": "Calculated by the harmonic theory of Allen and Feldman, in r²SCAN+rVV10 without spin, by our plane-wave PAW DFT code. That relaxed the cell's atoms again at its volume, to 0.003 eV/Å, and found its force constants by perturbation theory, at 300 eV and Γ. They were interpolated to 4×4×4 wavevectors. The long-ranged forces of the Born charges are left out in this cell, where the filled and empty levels at that k-point, which may be a defect's, lie within 0.5 eV, and the levels there are smeared by 0.05 eV. A mode's diffusivity sums its couplings to the others by the heat flux, and we gave that sum's delta function a Gaussian's standard deviation of 0.29 meV, which is four spacings of the lower half of the modes. The modes have Bose–Einstein statistics, and the structure is frozen at every temperature. Anharmonicity, the long free paths of sound waves, any electrons' heat and a film's interfaces are left out.", "known_error": "It usually reads low, and it failed its check on changes. For about 35 chalcogenide glasses and films at room temperature, it gave a median of about 0.75 of the measured value, and 0.6 to 1.15 for eight in ten. Most bulk selenides read about 0.7, as did Ge₂Sb₂Te₅, the best-measured film, while one laboratory's films and two Te-rich glasses mostly read high. It followed the changes among bulk Ge–Ga–Se glasses, but among like tellurides it did worse than assuming none. Other temperatures are unchecked, and many such glasses soften or crystallise below 600 K.", "cautions": ["Some of these results are doubtful; see the notes after them."], "at_300_k_w_per_m_k": 0.163, "along_x_y_and_z_at_300_k_w_per_m_k": [0.157, 0.159, 0.173], "by_temperature_w_per_m_k": {"100 K": 0.15, "150 K": 0.157, "200 K": 0.16, "250 K": 0.162, "300 K": 0.163, "400 K": 0.163, "500 K": 0.164, "600 K": 0.164}, "notes_on_the_results": {"cautions": ["In this cell, some interpolated modes away from Γ are imaginary, and are left out."]}}, "notes_on_the_results": {"remarks": ["1 of the 6 melts showed Bragg peaks at first, and ended amorphous only when cooled again, faster.", "1 of the 6 melts ended with crystallites or stacked layers, and is left out."]}, "run_times": ["r²SCAN+rVV10 relaxation, perturbation theory and Allen–Feldman sums in our DFT code (103 atoms): 3,453 s on 16 vCPUs (AMD EPYC)."]}